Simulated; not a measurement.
{"formula": "Ru", "space_group": "P6_3/mmc", "property": "the elastic constants, and the bulk, shear and Young's moduli", "method": {"name": "small strains, starting from the crystal as relaxed in revTPSS", "program": "VASP 6.6.1", "run_in": "revTPSS", "as_run": ["VASP strained the relaxed crystal, in revTPSS."], "in_general": "The cell is strained slightly along each independent direction, its atoms are relaxed, and the elastic constants are read from the stresses, in the ground state's own method and magnetic order. The moduli are Hill's means for a dense polycrystal at 0 K. They say how a perfect crystal gives at first, and nothing of when it yields or breaks. Our DFT code, VASP or ABINIT gives the forces and stresses, and our own scripts fit the constants to them. Outside our DFT code they also relax the atoms, and they correct VASP's stress for its cutoff."}, "notes": ["VASP strained the relaxed crystal, in revTPSS."], "values": {"bulk_modulus_in_GPa": 350, "shear_modulus_in_GPa": 220, "Young's_modulus_in_GPa": 545}, "structure": {"cell": {"a": 2.694, "c": 4.254}, "sites": [["Ru", "2c", "1/3", "2/3", 0.25]], "relaxed_in": "revTPSS", "starting_structure": "a measured one from the Crystallography Open Database"}, "notes_on_the_results": {"notes": ["Elastic constants in GPa (atoms relaxed under strains of about 2%, x along a and y in the plane of a and b): C₁₁ = 636, C₁₂ = 206, C₁₃ = 188, C₃₃ = 718, C₄₄ = 209.", "A polycrystal, by Hill's mean: bulk modulus 350 GPa, shear modulus 220 GPa, Young's modulus 545 GPa, Poisson's ratio 0.24."]}, "run_times": {"this_calculation": ["The learned potential PET-OMat, finite-difference Hessian to precondition DFT's relaxation, 4 runs (2 atoms): 1 to 10 s each on 4 vCPUs (AMD EPYC), summing to 22 s.", "VASP, revTPSS relaxation in a fixed cell for the elastic constants, 2 runs (2 atoms, 17,100 k-points, 1 step): 74 to 75 s each on 16 vCPUs (AMD EPYC).", "VASP, revTPSS relaxation in a fixed cell for the elastic constants, 2 runs (2 atoms, 17,100 k-points): 10 min (2 steps) and 11 min (3 steps) on 32 vCPUs.", "Together these used 12 vCPU-hours."]}}